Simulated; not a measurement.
{"formula": "HgTiTeO6", "space_group": "P-31c", "property": "electric field gradients and quadrupole couplings", "method": {"name": "r²SCAN", "program": "dft", "known_error": "These runs use's own PAW data, which differ from the ground state's."}, "notes": ["The gradients are for atoms at rest. Vzz is the tensor's principal value of largest size. A coupling is the size of eQVzz/h, for the isotope's tabulated quadrupole moment Q (Stone, IAEA, INDC(NDS)-0833, 2021).", "Spin–orbit coupling is left out, which can move the gradients at and beside Hg and Te. In our tests it moved some heavy elements' by next to nothing, and Bi's in Bi₂Se₃ by over half.", "We haven't compared a gradient at Hg with measurement, so the known error doesn't cover it.", "The remaining notes are on the crystal's structure and ground state.", "The gap in r²SCAN is typically 20 to 30% too narrow, by our tests."], "structure": {"cell": {"a": 5.197, "c": 9.795}, "sites": [["Hg", "2b", 0, 0, 0], ["Ti", "2c", "1/3", "2/3", 0.25], ["Te", "2d", "2/3", "1/3", 0.25], ["O", "12i", 0.0056, 0.3778, 0.6419]], "relaxed_in": "r²SCAN", "starting_structure": "a calculated one from the Alexandria database"}, "values": {"sites": {"Hg": {"Vzz_1e21_V_per_m2": -1.8, "asymmetry": 0.0, "Vzz_axis": "along c", "isotope": "201Hg", "quadrupole_coupling_size_MHz": 16.8, "highest_NQR_line_MHz": 8.42}, "Ti": {"Vzz_1e21_V_per_m2": 2.53, "asymmetry": 0.0, "isotope": "49Ti", "quadrupole_coupling_size_MHz": 15.1, "highest_NQR_line_MHz": 3.24}, "Te": {"Vzz_1e21_V_per_m2": 2.34, "asymmetry": 0.0}, "O": {"Vzz_1e21_V_per_m2": 9.13, "asymmetry": 0.68, "isotope": "17O", "quadrupole_coupling_size_MHz": 5.65, "highest_NQR_line_MHz": 1.58}}}, "ground_state": {"method": "r²SCAN", "program": "dft", "energy_above_hull_meV_per_atom": 3, "magnetic_order": "none"}, "run_times": {"this_property": ["r²SCAN single point with electric field gradients (18 atoms, 196 k-points): 85 s on 4 vCPUs (Intel Xeon)."]}}